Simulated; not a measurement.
{"formula": "Li4Sr3Ge2N6", "space_group": "C2/m", "property": "lattice thermal conductivity", "of": {"temperature_K": 300}, "method": {"name": "the phonons' Boltzmann equation with three-phonon, four-phonon and isotope scattering, and wave-like tunnelling between branches, on forces from r²SCAN", "program": "The DFT code, phono3py 4.13 and FourPhonon 1.3, with our own scripts for the force constants", "known_error": "In our test of r²SCAN near 300 K on 44 crystals that are bonded in three dimensions, it lay typically 13% above single crystals' measured values and 50% above polycrystals', and one in ten was off by a factor of 2."}, "notes": ["The conductivity is a mean over directions, for the perfect lattice as it is at 0 K, whether or not that survives to this temperature.", "The force constants were fitted to the forces in 92 randomly displaced supercells, with Born charges found by perturbation theory with r²SCAN.", "The strongest bonds set the cubic forces' share, which says little of a loosely held atom.", "The carriers' medians are weighted by the heat that each mode carries, and that of the free path needn't be the product of the other two. These medians follow whichever modes still carry the heat, so more scattering can raise them.", "Branches are counted from the lowest at each wavevector.", "The phonons' mesh has 490 wavevectors, and a listed mode's share of the heat is that of all its equivalent wavevectors together. The modes nearest Γ also stand for the longer waves that the mesh misses, so their shares, and those of the lowest frequencies, depend on the mesh.", "Tunnelling between branches is in the conductivity, and is left out of the shares of the heat and of the medians.", "An element's sites are numbered in the order in which the structure lists them.", "Wavevectors q are in the reciprocal axes of the conventional cell. After ≡ comes the shortest equivalent one.", "The remaining notes are on the crystal's structure and ground state.", "The gap in r²SCAN is typically 20 to 30% too narrow, by our tests."], "values": {"conductivity_W_per_m_K": 2.5, "conductivity_by_axis_W_per_m_K": {"a": 2.8, "b": 2.1, "c": 2.6}, "principal_conductivities_W_per_m_K": [2.1, 2.4, 2.9], "isotopically_pure_conductivity_W_per_m_K": 2.5, "conductivity_in_100_nm_grains_W_per_m_K": 2.0, "conductivity_by_axis_within_one_100_nm_grain_W_per_m_K": {"a": 2.2, "b": 1.7, "c": 2.1}, "frequency_below_which_heat_is_carried_in_100_nm_grains_cm-1": {"50%": 80, "90%": 330}, "percent_of_heat_by_the_lowest_three_branches_in_100_nm_grains": 45, "lattice_thermal_diffusivity_mm2_per_s": 1.0, "isochoric_heat_capacity_MJ_per_m3_K": 2.48, "heat_carriers": {"median_free_path_nm": 13, "median_speed_km_per_s": 2.7, "median_lifetime_ps": 4.5, "percent_of_heat_capacity_that_carries_half_the_heat": 0.74}, "frequency_below_which_heat_is_carried_cm-1": {"50%": 67, "90%": 262}, "percent_of_heat_by_frequency_cm-1": {"0 to 50": 37, "50 to 100": 32, "100 to 150": 12, "150 to 200": 7, "200 to 250": 3, "250 to 300": 1, "300 to 350": 2, "350 to 400": 2, "400 to 450": 2, "over 450": 4}, "percent_of_heat_by_branch": {"1": 14, "2": 22, "3": 16, "4": 13, "5": 5, "6": 2, "7 to 45": 27}, "modes_that_carry_the_most_heat": [{"branch": 3, "at": "q = (1/7, 0, 0)", "equivalent_wavevectors": 2, "frequency_cm-1": 46, "speed_km_per_s": 5.8, "lifetime_ps": 14, "percent_of_heat": 3.8}, {"branch": 3, "at": "q = (0, 1/5, 0)", "equivalent_wavevectors": 2, "frequency_cm-1": 37, "speed_km_per_s": 5.3, "lifetime_ps": 16, "percent_of_heat": 3.1}, {"branch": 4, "at": "q = (1/7, 1/5, 0)", "equivalent_wavevectors": 4, "frequency_cm-1": 63, "speed_km_per_s": 5.6, "lifetime_ps": 7.0, "percent_of_heat": 2.8}, {"branch": 2, "at": "q = (1/7, 0, 0)", "equivalent_wavevectors": 2, "frequency_cm-1": 30, "speed_km_per_s": 3.7, "lifetime_ps": 23, "percent_of_heat": 2.5}, {"branch": 3, "at": "q = (0, 0, 1/7)", "equivalent_wavevectors": 2, "frequency_cm-1": 46, "speed_km_per_s": 5.4, "lifetime_ps": 11, "percent_of_heat": 2.5}, {"branch": 2, "at": "q = (0, 1/5, 1/7)", "equivalent_wavevectors": 4, "frequency_cm-1": 38, "speed_km_per_s": 3.5, "lifetime_ps": 16, "percent_of_heat": 2.4}, {"branch": 2, "at": "q = (0, 0, 1/7)", "equivalent_wavevectors": 2, "frequency_cm-1": 29, "speed_km_per_s": 3.6, "lifetime_ps": 23, "percent_of_heat": 2.4}, {"branch": 2, "at": "q = (0, 1/5, 0)", "equivalent_wavevectors": 2, "frequency_cm-1": 27, "speed_km_per_s": 3.9, "lifetime_ps": 23, "percent_of_heat": 2.3}], "heat_capacity_weighted_anharmonic_linewidth_percent_of_frequency": 3.1, "cubic_forces_at_classical_thermal_displacements_percent_of_harmonic": 18, "four_phonon_percent_of_heat_carrying_phonons_scattering": 11, "tunnelling_percent_of_conductivity": 15}, "structure": {"cell": {"a": 6.143, "b": 9.991, "c": 6.307, "beta": 91.36}, "sites": [["Li", "8j", 0.1371, 0.3207, 0.8811], ["Sr", "2a", 0, 0, 0], ["Sr", "4h", 0, 0.1901, 0.5], ["Ge", "4i", 0.388, 0, 0.6792], ["N", "4i", 0.3014, 0, 0.3694], ["N", "8j", 0.2039, 0.3441, 0.1982]], "relaxed_in": "r²SCAN", "starting_structure": "a measured one from the Crystallography Open Database"}, "ground_state": {"method": "r²SCAN", "program": "dft", "energy_above_hull_meV_per_atom": 0, "magnetic_order": "none"}, "notes_on_the_results": {"notes": ["The direction of the lowest principal value lies along b.", "The conductivity would be 12% higher without four-phonon scattering, and unchanged in the relaxation-time approximation.", "Our own correction for the longest sound waves, which phono3py's mesh samples poorly, gives 14% of the conductivity.", "The grains' walls are taken to scatter every phonon. The conductivity in grains includes 0.37 W/(m K) of tunnelling, which was calculated again with the walls' scattering added to the modes' widths. The values by axis within one grain include tunnelling.", "Tunnelling isn't calculated again for the mean values without four-phonon scattering and with one isotope of each element, but is held at 0.36 W/(m K).", "By the fitted force constants, the lowest optical mode at Γ is 48 cm⁻¹, with 80% of its kinetic energy on Sr (67% on Sr1 and 13% on Sr2) and 10% on Ge; and the lowest mode of the waves that double the cell, at q = (1, 0, 1/2) ≡ (0, 1, 1/2), is 48 cm⁻¹, with 95% of its kinetic energy on Sr (88% on Sr1). A mode can be low because its atoms are heavy, so these shares needn't show which atom is held most loosely.", "A separate calculation of its harmonic spectrum, by frozen waves, found no imaginary mode at its own wavevectors."]}, "run_times": {"this_property": ["Drawing of randomly displaced supercells: 2 s on 4 vCPUs (AMD EPYC).", "r²SCAN single point, 60 runs: from 5 s (60 atoms, 6 k-points) to 15 s (75 atoms, 2×2×2 k-mesh) on 16 vCPUs (AMD EPYC), summing to 9.8 min.", "r²SCAN single point, 36 runs: from 11 s (45 atoms, 4 k-points) to 23 s (75 atoms, 3 k-points) on 4 vCPUs (AMD EPYC), summing to 9.6 min.", "r²SCAN DFPT permittivity and Born charges with their ground state (15 atoms, 72 k-points, further k-points of its own for the field's response): 27 s on 16 vCPUs (AMD EPYC).", "phono3py and FourPhonon, phonon Boltzmann transport with three-phonon scattering and randomly sampled four-phonon processes, after a fit of force constants to given forces (15 atoms, 490 three-phonon q-points): 5.2 min on 16 vCPUs (Intel Xeon).", "Together these used 4.8 vCPU-hours."]}}